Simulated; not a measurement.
{"formula": "C12H14BrNO2", "space_group": "P2_1", "property": "effective masses", "method": {"name": "r²SCAN+rVV10 without spin–orbit coupling or phonons, as the bare bands' conductivity masses, averaged over each edge's carriers at 300 K", "program": "The DFT code and BoltzTraP2 26.3.1"}, "notes": ["A carrier's mass is the harmonic mean over directions.", "The distance to the next band is the least at one k-point, among the states within 0.1 eV of the edge.", "A density-of-states mass gives the effective density of states at 300 K, and can lie under the conductivity mass where a band isn't parabolic.", "Values are capped at 50 mₑ. A heavier mass is only rough, and the interpolation's noise can make it far too light.", "The remaining notes are on the crystal's structure and ground state.", "In a crystal of molecules, the gap in r²SCAN+rVV10 was typically 35 to 45% narrower than by G₀W₀ in our tests."], "structure": {"cell": {"a": 7.764, "b": 5.576, "c": 13.234, "beta": 101.19}, "sites": [["C", "2a", 0.0125, 0, 0.3904], ["C", "2a", 0.034, 0.9825, 0.2787], ["C", "2a", 0.1623, 0.1718, 0.255], ["C", "2a", 0.1906, 0.968, 0.4635], ["C", "2a", 0.2523, 0.9265, 0.887], ["C", "2a", 0.2749, 0.7145, 0.9431], ["C", "2a", 0.3248, 0.1404, 0.4382], ["C", "2a", 0.3363, 0.956, 0.8045], ["C", "2a", 0.3432, 0.1416, 0.3265], ["C", "2a", 0.3803, 0.5331, 0.9175], ["C", "2a", 0.4445, 0.7753, 0.7772], ["C", "2a", 0.4648, 0.563, 0.835], ["H", "2a", 0.0426, 0.6756, 0.5968], ["H", "2a", 0.0804, 0.3663, 0.592], ["H", "2a", 0.0927, 0.5049, 0.7731], ["H", "2a", 0.0833, 0.8035, 0.2645], ["H", "2a", 0.1121, 0.3515, 0.2661], ["H", "2a", 0.1831, 0.9911, 0.5445], ["H", "2a", 0.171, 0.0688, 0.908], ["H", "2a", 0.1788, 0.1599, 0.175], ["H", "2a", 0.2398, 0.7863, 0.4545], ["H", "2a", 0.3201, 0.1221, 0.7613], ["H", "2a", 0.3906, 0.9607, 0.3144], ["H", "2a", 0.4, 0.3697, 0.9624], ["H", "2a", 0.4525, 0.9185, 0.1819], ["H", "2a", 0.4949, 0.6013, 0.385], ["O", "2a", 0.4124, 0.2694, 0.5031], ["O", "2a", 0.4251, 0.5478, 0.3191], ["N", "2a", 0.4787, 0.3064, 0.3092], ["Br", "2a", 0.1671, 0.6708, 0.0589]], "relaxed_in": "r²SCAN+rVV10", "starting_structure": "a measured one from the Crystallography Open Database"}, "values": {"electron_mass_mₑ": 26, "electron_masses_by_direction_mₑ": {"at 9° from a": 12, "along b": "over 50", "at 9° from the normal to the ab plane": "over 50"}, "electron_density_of_states_mass_mₑ": 14, "effective_density_of_conduction_states_at_300_K_per_cm3": 1.3e+21, "conduction_bottom_at": "Γ", "distance_to_the_next_conduction_band_eV": 0.0, "hole_mass_mₑ": 13, "hole_masses_by_direction_mₑ": {"along b": 6.4, "along a": 14, "normal to the ab plane": "over 50"}, "hole_density_of_states_mass_mₑ": 7.2, "effective_density_of_valence_states_at_300_K_per_cm3": 4.8e+20, "valence_top_at": "Γ", "distance_to_the_next_valence_band_eV": 0.07}, "ground_state": {"method": "r²SCAN+rVV10", "program": "dft", "energy_above_hull_meV_per_atom": 269, "magnetic_order": "none"}, "notes_on_the_results": {"notes": ["Electrons, whose edge lies at Γ: 12.0 mₑ at 9° from a, 55 along b and 66 at 9° from the normal to the ab plane, with a harmonic mean of 25.7. Their density-of-states mass, with all bands and valleys, is 14.0 mₑ. At the edge's own wavevector, the next band lies 0.10 eV higher. Among the states within 0.1 eV of the edge, that vertical distance falls to zero.", "Holes, whose edge lies at Γ: 6.40 mₑ along b, 13.8 along a and 190 normal to the ab plane, with a harmonic mean of 12.8. Their density-of-states mass, with all bands and valleys, is 7.17 mₑ. At the edge's own wavevector, the next band lies 0.15 eV lower. Among the states within 0.1 eV of the edge, that vertical distance falls to about 0.07 eV."], "on_the_method": {"known_error": "We have no test on crystals of molecules or on bands as narrow as its electrons' and holes', whose masses depend strongly on the functional, and whose real carriers often hop as small polarons."}}, "run_times": {"this_property": ["r²SCAN+rVV10 single point with band energies, 4 runs (60 atoms, 18 k-points): from 19 s (bands at 35 k-points) to 2.4 min (bands at 320 k-points) on 16 vCPUs, summing to 5.0 min.", "BoltzTraP2, band interpolation and Boltzmann transport (60 atoms, 5 bands, 98 irreducible k-points): 2 s on 4 vCPUs (AMD EPYC).", "Together these used 80 vCPU-minutes."]}}